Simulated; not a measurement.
{"formula": "ScRhSi", "space_group": "Pnma", "property": "surface energy and work function", "of": {"face": "(1 0 1)", "termination": "Sc2Si, with Rh at 0.46 Å beneath it as cut"}, "method": {"name": "r²SCAN on a slab", "program": "dft", "known_error": "In our r²SCAN tests, work functions were 0.2 eV too low on average and up to 0.7 (37 faces of 16 crystals), and five elements' mean surface energies within 21% of measurement; compounds' are untested."}, "notes": ["The surface stress is rough: in our test on one face of a metal, it went from 0.8 to 1.9 N/m with the mesh and the thickness.", "The cut breaks 15.2 Sc–Rh (2.93 to 3.13 Å), 15.2 Sc–Sc (3.37 to 3.42 Å), 15.2 Sc–Si (2.85 Å) and 5.1 Rh–Si (2.48 Å) bonds per nm², for the two new faces together.", "The slab is bare and stoichiometric. A learned potential (PET-OMat) chose its cut and starting positions, from which r²SCAN relaxed it. A reconstruction may have been missed, and no other thickness was tried."], "caution": "The crystal's structure or ground state is in some doubt; see the notes after the results.", "structure": {"cell": {"a": 6.513, "b": 4.059, "c": 7.22}, "sites": [["Sc", "4c", 0.0074, 0.25, 0.1905], ["Rh", "4c", 0.1558, 0.25, 0.5636], ["Si", "4c", 0.2872, 0.25, 0.8865]], "relaxed_in": "r²SCAN", "starting_structure": "a calculated one from the Materials Project", "slab": {"atoms": 36, "thickness_A": 14.5, "surface_cell": {"a": 4.06, "b": 9.72, "gamma": 90.0}}}, "values": {"surface_energy_J_per_m2": 1.65, "work_function_eV": 3.39, "tensile_surface_stress_averaged_over_directions_N_per_m": 0.4, "outer_atoms_move_out_from_slab_middle_A": {"Sc": -0.09, "Si": -0.06}}, "ground_state": {"method": "r²SCAN", "program": "dft", "energy_above_hull_meV_per_atom": 0, "magnetic_order": "none"}, "notes_on_the_results": {"notes": ["The remaining notes are on the crystal's structure and ground state.", "Learned potentials relaxed some other structures of this formula and put them higher, and DFT didn't calculate them, so one may still be lower."]}, "run_times": {"this_property": ["The learned potential PET-OMat, first guess at the structure, which DFT may not use (12 atoms): 13 s on 4 vCPUs (AMD EPYC).", "The learned potential PET-OMat, screening and relaxations of candidate slabs, 3 runs (at most 112 atoms): from 48 s (1 face) to 2.4 min (14 faces) on 16 vCPUs, summing to 4.0 min.", "r²SCAN relaxation in a fixed cell, 3 runs (cell with vacuum): from 98 s (24 atoms, 45 k-points, 7 steps) to 3.3 min (36 atoms, 36 k-points, 6 steps) on 16 vCPUs (Intel Xeon), summing to 7.7 min.", "r²SCAN single point, 6 runs: from 18 s (12 atoms, 1,120 k-points) to 60 s (36 atoms, 84 k-points, cell with vacuum) on 16 vCPUs, summing to 3.2 min.", "Together these used 4.0 vCPU-hours.", "These runs were for 3 cuts of its faces together."]}}